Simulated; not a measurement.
{"formula": "BaDy2S4", "space_group": "Pnma", "property": "surface energy and band edges", "of": {"face": "(1 0 1)", "terminations": ["S, with Dy at 1.82 Å beneath it as cut", "S, with S at 0.40 Å, Dy at 0.55 Å, S at 0.84 Å and S at 1.28 Å beneath it as cut"]}, "method": {"name": "r²SCAN+rVV10 on a slab", "program": "our DFT code"}, "notes": ["The cut isn't flat, but goes round some atoms.", "The cut breaks 10.5 Ba–S (3.18 to 3.37 Å) and 5.3 Dy–S (2.76 Å) bonds per nm², for the two new faces together.", "The slab's two sides differ, so its energy and stress are their means, and any pair of numbers is in the order of the terminations.", "The slab is bare and stoichiometric. A learned potential (PET-OMat) chose its cut and starting positions, from which r²SCAN+rVV10 relaxed it, with its middle held.", "The remaining notes are on the crystal's structure and ground state.", "Dy is calculated as trivalent, with its 4f electrons held in the core, so their moment and levels are left out. Its PAW file is pslibrary's, regenerated with an added f projector that was set by agreement with VASP.", "The gap in r²SCAN+rVV10 is usually too narrow, but the 4f levels that are left out, above all Pr's and Tb's, can really lie inside a wide gap, and make the real one narrower still."], "caution": "Some of these results are doubtful; see the notes after them.", "values": {"mean_surface_energy_J_per_m2": null, "ionisation_energy_eV": null, "electron_affinity_eV": null}, "structure": {"cell": {"a": 12.199, "b": 4.023, "c": 14.468}, "sites": [["Ba", "4c", 0.2427, 0.25, 0.1618], ["Dy", "4c", 0.0683, 0.25, 0.3919], ["Dy", "4c", 0.0784, 0.25, 0.8983], ["S", "4c", 0.0813, 0.25, 0.5776], ["S", "4c", 0.2922, 0.25, 0.8362], ["S", "4c", 0.3748, 0.25, 0.5231], ["S", "4c", 0.4783, 0.25, 0.2828]], "relaxed_in": "r²SCAN+rVV10", "starting_structure": "a calculated one from the Materials Project", "slab": {"atoms": 84, "thickness_A": 28.0, "surface_cell": {"a": 4.02, "b": 18.92, "gamma": 90.0}}}, "ground_state": {"method": "r²SCAN+rVV10", "program": "our DFT code", "energy_above_hull_meV_per_atom": 0, "magnetic_order_without_4f_moments": "none"}, "notes_on_the_results": {"notes": ["More than 3.5 Å below the face, neighbouring atoms move 0.5 Å against each other as the slab relaxes, so it may no longer be a piece of this crystal. So its figures are unreliable, and none is given as a value."], "on_the_method": {"known_error": "None applies, since it gives no value."}}, "run_times": {"this_property": ["The learned potential PET-OMat, first guess at the structure, which DFT may not use (28 atoms): 11 s on 4 vCPUs (AMD EPYC).", "The learned potential PET-OMat, screening and relaxations of candidate slabs, 4 runs: from 40 s (at most 128 atoms, 1 face) to 6.8 min (at most 128 atoms, 13 faces) on 16 vCPUs, summing to 14 min.", "Our DFT code, r²SCAN+rVV10 relaxation in a fixed cell, 6 runs (cell with vacuum): from 14 s to 60 s (both of those: 28 atoms, 8 k-points, 5 steps) on 16 vCPUs, summing to 4.0 min.", "Our DFT code, r²SCAN+rVV10 single point, 7 runs: from 21 s (56 atoms, 10 k-points, cell with vacuum) to 2.9 min (84 atoms, 10 k-points, cell with vacuum) on 16 vCPUs, summing to 6.6 min.", "Our DFT code, r²SCAN+rVV10 single point, 5 runs (28 atoms): from 33 s (3 k-points, cell with vacuum) to 78 s (10 k-points, cell with vacuum) on 4 vCPUs (Intel Xeon), summing to 4.1 min.", "Our DFT code, r²SCAN+rVV10 single point with band energies, 3 runs (10 k-points, cell with vacuum): from 64 s (56 atoms, bands at 21 k-points) to 3.6 min (84 atoms, bands at 15 k-points) on 16 vCPUs, summing to 7.6 min.", "Our DFT code, r²SCAN+rVV10 single point with band energies (28 atoms, 12 k-points, bands at 1 k-point): 41 s on 4 vCPUs (Intel Xeon).", "Our DFT code, HSE06 single point (28 atoms, 12 k-points): 2.4 min on 32 vCPUs (Intel Xeon).", "Our DFT code, HSE06 single point, 2 runs (28 atoms, 3 k-points, cell with vacuum): 4.0 to 4.2 min each on 16 vCPUs (Intel Xeon).", "Together these used 12 vCPU-hours.", "These runs were for 3 cuts of its faces together."]}}